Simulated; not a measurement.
{"material": "amorphous SiO₂/largely crystalline HfO₂ with an oxide layer of 50% Nb and 50% Sc, at 10.9×10¹⁴ cations/cm²", "family": "thinner and thicker dipole layers between amorphous silica and largely crystalline hafnia", "design": {"dopant": "Nb", "codopant": "Sc", "share": 50, "cations": 12}, "added_cations_1e14_per_cm2": {"Nb": 5.44, "Sc": 5.44}, "method": "Learned potentials made this structure. NEP89 quenched the two films, and PET-MAD relaxed them, and then, with every mass set to 25 u, melted the middle of the stack at 5000 K, held it at 3200 K for 4.5 ps, cooled it to 1400 K in 9 ps and then to 100 K, and relaxed it. r²SCAN at 500 eV (PAW, Γ point, dipole correction) then relaxed it for up to 12 steps, towards 0.12 eV/Å. Atoms tagged 0 stayed where the potentials put them, and those tagged 2 moved as one body. The undoped stacks' and crystalline oxides' values were calculated beforehand in the DFT code, with the same PAW files. A threshold shift is the vacuum step of a blank, which is the same stack with a layer of HfO₂, less this stack's. The blank's layer has as many cations as this one. What HSE06 adds to the blank is taken from a blank with eight. No cell was tested for whether bonds still join the silica to the hafnia.", "check_against_measurements": "At this dose the method failed its check. With La, Al and Y, mean shifts from the blank were 0.37 V off, where predicting no shift gives 0.29, though the three came out in the measured order. From the stack with no layer, which wasn't the check's zero, they were 0.20 V off. The measured values were interpolated or scaled from other doses, and the other elements and quantities are unchecked at this one. No measured shift was compared for Nb. Measured with Sc alone, in other stacks: −0.05 V for a whole film of its oxide, with fixed charge taken out (Adachi et al., ECS Transactions 11(4), 157, 2007).", "limits": "There is no silicon channel, gate metal or fixed charge, and the layer was put at the interface by hand. The potentials have no explicit long-range electrostatics. PET-MAD's energies favour large dipoles more than r²SCAN's do, so it probably exaggerates differences between layers. The slab's free faces can set its gap. The melt's height is fixed by an assumed volume for each oxide, which the added thickness mostly repeats.", "note": "This is one small glass. Its step scatters from glass to glass by 0.6 to 1.2 V, depending on the layer, so only the mean of many is a prediction. A state's shares are as the DFT code divides it among the atoms, and another division would give other shares.", "zero_of_the_shifts": "The blank only adds HfO₂ to HfO₂, which should shift nothing, yet its vacuum step lies 0.41 ± 0.05 V from that of the stack with no layer, for an unknown cause. So the zero of these shifts is unsure by about that much, and those from the blank were mostly more negative than the measured ones. This layer's mean shift is negative from the blank and positive from the stack with no layer, so the calculation doesn't show which way it moves a threshold.", "threshold_shift_of_all_cells_V": {"mean": -0.199, "standard_error": 0.065, "cells": 128, "mean_from_the_stack_with_no_layer": 0.211}, "r2SCAN": {"vacuum_step_hafnia_less_silica_eV": -0.547, "slab_gap_eV": 2.736, "highest_filled_state_shares": {"O": 0.96, "Si": 0.0, "Hf": 0.04, "Nb": 0.0, "Sc": 0.0}, "lowest_empty_state_shares": {"O": 0.31, "Si": 0.0, "Hf": 0.04, "Nb": 0.57, "Sc": 0.07}, "threshold_shift_V": -0.689, "largest_force_left_eV_per_angstrom": 0.113, "dopants": {"Nb": {"effective_coordination_number": 4.51, "oxygen_bond_angstrom": 1.902, "share_of_its_oxygens_on_Si": 0.15, "share_of_its_oxygens_on_Hf": 0.59}, "Sc": {"effective_coordination_number": 5.13, "oxygen_bond_angstrom": 2.076, "share_of_its_oxygens_on_Si": 0.21, "share_of_its_oxygens_on_Hf": 0.55}}, "Si_O_Si_bridges": 44, "oxygens_on_one_Si": 8, "O_O_bonds": 0}, "structure_from_the_learned_potentials": {"cell_angstrom": [10.5, 10.5, 31.0], "elements": "O Si O O Si Si O O O O O Si O Si O Si O O Si O O O O Si Si O Si O Si O Si O O O Si Si O O Si O O O Si O Si O Si Si Si O O O Si Si O O O Si O O O O O O O Si O O O O O O O O O Hf Hf O O O O O O O O Hf O O O O O O O Hf O O O O O O Hf Hf O O O O Hf O Hf Hf O O O Hf Hf O O O O Hf O O O Hf O Hf O O O Hf Hf Hf O Hf O Hf O Hf Hf Hf Hf O O Hf O O O Nb O O O O O O O Nb O O O Sc O O Sc O O Sc O O Sc Nb Sc O O O Nb O Nb O Sc Nb", "tags": "100000110010011000101101101111001010101110010001001100001110001000001010212211122222122112221212211112211111122111121221112122222222221111221111111111111111111111111111111111111111", "positions_angstrom": [[8.297, 9.336, 9.879], [5.124, 1.172, 6.435], [5.323, 3.706, 8.773], [8.865, 1.651, 6.138], [7.66, 2.62, 6.656], [10.136, 1.412, 7.108], [6.219, 10.472, 14.648], [3.586, 0.315, 10.639], [8.237, 4.099, 6.404], [4.528, 6.225, 8.779], [10.159, 8.703, 12.201], [8.641, 9.618, 8.264], [7.549, 8.554, 5.413], [4.483, 1.392, 11.359], [3.583, 2.641, 11.832], [0.167, 6.698, 8.799], [8.772, 8.165, 7.562], [3.753, 8.69, 9.24], [2.774, 9.901, 9.597], [9.89, 0.076, 7.986], [10.024, 3.05, 12.847], [5.035, 0.789, 12.755], [0.75, 8.021, 8.002], [8.427, 6.45, 12.974], [0.86, 8.152, 11.248], [2.434, 0.303, 8.298], [7.29, 8.508, 10.908], [7.936, 7.214, 11.645], [2.468, 3.524, 11.067], [3.282, 4.521, 10.144], [5.025, 7.752, 8.823], [9.002, 6.321, 5.594], [5.805, 1.807, 10.498], [10.246, 2.674, 8.136], [9.25, 1.747, 12.27], [6.013, 2.256, 8.969], [7.693, 1.931, 12.516], [3.163, 4.462, 7.375], [10.436, 2.703, 9.775], [1.571, 4.41, 12.078], [6.636, 9.339, 12.179], [3.552, 1.296, 6.054], [1.809, 5.321, 7.073], [9.821, 0.552, 13.238], [9.44, 5.14, 6.622], [1.423, 5.681, 8.626], [2.34, 0.419, 6.689], [10.452, 4.36, 12.008], [8.935, 7.883, 5.954], [7.305, 10.165, 7.54], [1.449, 9.37, 10.353], [9.994, 4.134, 10.442], [4.047, 4.688, 8.767], [1.264, 8.144, 6.453], [5.156, 1.198, 8.072], [0.493, 4.634, 6.353], [6.125, 7.941, 9.966], [5.518, 9.782, 13.316], [9.631, 1.582, 10.67], [9.471, 5.82, 8.1], [0.996, 1.225, 6.283], [10.416, 8.448, 5.55], [9.771, 5.638, 12.654], [2.024, 6.709, 6.207], [6.22, 2.295, 5.944], [6.49, 9.203, 6.492], [7.465, 2.416, 8.261], [5.609, 8.139, 7.347], [0.007, 7.119, 10.316], [2.268, 9.375, 6.166], [1.522, 2.556, 10.151], [5.518, 10.246, 5.757], [4.505, 5.096, 25.537], [0.489, 5.101, 21.78], [6.99, 10.345, 23.77], [8.464, 3.345, 25.156], [4.558, 7.081, 21.437], [3.231, 8.878, 21.795], [8.979, 2.474, 20.844], [1.74, 3.342, 23.771], [4.507, 8.594, 25.534], [6.987, 3.346, 23.774], [9.712, 3.354, 23.569], [4.508, 1.595, 25.534], [4.272, 5.985, 18.092], [5.875, 5.096, 24.064], [4.465, 10.347, 23.577], [0.338, 10.344, 17.163], [4.574, 8.633, 19.557], [1.74, 6.842, 23.773], [2.065, 1.59, 25.584], [9.76, 1.597, 25.523], [8.455, 9.369, 20.085], [0.626, 5.092, 24.056], [4.913, 3.97, 19.477], [7.319, 8.596, 25.585], [2.064, 5.09, 25.586], [1.022, 1.442, 21.906], [9.946, 7.135, 19.606], [5.514, 1.647, 21.914], [7.189, 0.226, 16.539], [0.629, 8.591, 24.054], [4.461, 6.847, 23.578], [3.056, 3.708, 17.118], [5.866, 8.57, 21.912], [5.059, 3.296, 14.718], [4.832, 10.26, 21.417], [2.472, 1.202, 17.654], [8.186, 0.904, 19.974], [0.63, 1.591, 24.053], [7.32, 1.594, 25.584], [8.227, 9.234, 17.667], [6.108, 6.676, 20.034], [10.026, 8.959, 18.722], [0.298, 3.157, 21.208], [2.065, 8.593, 25.584], [10.366, 0.489, 19.56], [6.989, 6.845, 23.774], [1.742, 10.343, 23.768], [8.256, 3.416, 17.016], [2.76, 3.64, 20.897], [0.961, 3.162, 19.268], [9.758, 5.097, 25.53], [4.602, 3.402, 21.448], [9.76, 8.594, 25.525], [8.466, 6.843, 25.157], [4.46, 3.35, 23.579], [9.712, 6.846, 23.569], [7.318, 5.095, 25.587], [3.21, 3.341, 25.163], [8.466, 10.344, 25.154], [5.877, 1.594, 24.062], [9.715, 10.346, 23.569], [3.212, 10.341, 25.16], [5.153, 1.427, 17.016], [2.941, 4.508, 18.999], [3.346, 0.509, 20.238], [0.808, 6.917, 20.935], [3.212, 6.841, 25.163], [5.878, 8.596, 24.062], [1.723, 10.086, 21.194], [2.832, 6.404, 20.372], [5.298, 5.18, 21.953], [6.713, 8.575, 19.139], [1.5, 6.33, 15.173], [1.594, 5.905, 18.117], [2.875, 1.321, 15.093], [3.939, 2.47, 16.037], [7.568, 4.182, 18.748], [3.155, 9.103, 17.176], [6.235, 0.126, 19.898], [5.861, 9.531, 17.492], [4.19, 5.961, 14.247], [8.892, 7.471, 14.182], [1.152, 9.097, 14.575], [5.852, 5.552, 14.85], [7.246, 5.419, 13.507], [6.389, 7.199, 15.345], [10.186, 2.611, 16.946], [8.158, 7.733, 16.189], [6.413, 4.69, 16.559], [1.502, 8.755, 19.526], [4.246, 10.485, 18.32], [0.541, 8.604, 21.931], [4.302, 8.812, 13.615], [2.024, 10.233, 16.057], [8.581, 9.681, 15.315], [9.347, 5.078, 16.365], [2.836, 7.439, 13.847], [0.461, 6.048, 16.607], [3.092, 7.63, 18.534], [7.55, 2.134, 15.629], [1.991, 7.454, 12.132], [10.194, 7.71, 16.915], [6.163, 5.424, 18.532], [7.184, 6.939, 17.864], [0.671, 1.572, 18.091], [8.006, 1.476, 18.082], [6.45, 1.954, 13.955], [9.91, 9.324, 13.954]]}, "structure_after_r2SCAN": {"cell_angstrom": [10.5, 10.5, 31.0], "elements": "O Si O O Si Si O O O O O Si O Si O Si O O Si O O O O Si Si O Si O Si O Si O O O Si Si O O Si O O O Si O Si O Si Si Si O O O Si Si O O O Si O O O O O O O Si O O O O O O O O O Hf Hf O O O O O O O O Hf O O O O O O O Hf O O O O O O Hf Hf O O O O Hf O Hf Hf O O O Hf Hf O O O O Hf O O O Hf O Hf O O O Hf Hf Hf O Hf O Hf O Hf Hf Hf Hf O O Hf O O O Nb O O O O O O O Nb O O O Sc O O Sc O O Sc O O Sc Nb Sc O O O Nb O Nb O Sc Nb", "tags": "100000110010011000101101101111001010101110010001001100001110001000001010212211122222122112221212211112211111122111121221112122222222221111221111111111111111111111111111111111111111", "positions_angstrom": [[8.306, 9.368, 9.871], [5.124, 1.172, 6.435], [5.323, 3.706, 8.773], [8.865, 1.651, 6.138], [7.66, 2.62, 6.656], [10.136, 1.412, 7.108], [6.432, 10.623, 14.624], [3.634, 0.314, 10.665], [8.237, 4.099, 6.404], [4.528, 6.225, 8.779], [10.259, 8.766, 12.171], [8.641, 9.618, 8.264], [7.549, 8.554, 5.413], [4.522, 1.411, 11.38], [3.611, 2.658, 11.824], [0.167, 6.698, 8.799], [8.772, 8.165, 7.562], [3.753, 8.69, 9.24], [2.811, 9.927, 9.602], [9.89, 0.076, 7.986], [10.007, 3.164, 12.824], [5.112, 0.894, 12.789], [0.75, 8.021, 8.002], [8.561, 6.58, 12.971], [0.933, 8.178, 11.219], [2.434, 0.303, 8.298], [7.297, 8.559, 10.903], [7.99, 7.303, 11.65], [2.497, 3.537, 11.067], [3.292, 4.548, 10.147], [5.025, 7.752, 8.823], [9.002, 6.321, 5.594], [5.827, 1.806, 10.492], [10.246, 2.674, 8.136], [9.292, 1.831, 12.24], [6.013, 2.256, 8.969], [7.73, 1.982, 12.452], [3.163, 4.462, 7.375], [10.474, 2.75, 9.761], [1.619, 4.422, 12.088], [6.668, 9.425, 12.152], [3.552, 1.296, 6.054], [1.809, 5.321, 7.073], [9.94, 0.657, 13.17], [9.44, 5.14, 6.622], [1.423, 5.681, 8.626], [2.34, 0.419, 6.689], [10.502, 4.442, 11.984], [8.935, 7.883, 5.954], [7.305, 10.165, 7.54], [1.469, 9.415, 10.323], [10.06, 4.197, 10.415], [4.047, 4.688, 8.767], [1.264, 8.144, 6.453], [5.156, 1.198, 8.072], [0.493, 4.634, 6.353], [6.13, 7.963, 9.969], [5.649, 9.917, 13.356], [9.661, 1.647, 10.646], [9.471, 5.82, 8.1], [0.996, 1.225, 6.283], [10.416, 8.448, 5.55], [9.894, 5.763, 12.612], [2.024, 6.709, 6.207], [6.22, 2.295, 5.944], [6.49, 9.203, 6.492], [7.465, 2.416, 8.261], [5.609, 8.139, 7.347], [0.056, 7.137, 10.314], [2.268, 9.375, 6.166], [1.557, 2.583, 10.134], [5.518, 10.246, 5.757], [4.972, 5.4, 25.447], [0.907, 5.389, 21.697], [7.456, 10.649, 23.679], [8.931, 3.649, 25.066], [4.936, 7.369, 21.366], [3.634, 9.183, 21.725], [9.359, 2.734, 20.759], [2.206, 3.646, 23.68], [4.974, 8.898, 25.444], [7.453, 3.65, 23.684], [10.179, 3.658, 23.479], [4.974, 1.899, 25.444], [4.609, 6.216, 18.013], [6.341, 5.4, 23.974], [4.932, 10.651, 23.487], [0.668, 10.572, 17.096], [4.91, 8.87, 19.482], [2.206, 7.146, 23.683], [2.532, 1.894, 25.494], [10.226, 1.901, 25.432], [8.812, 9.638, 20.036], [1.093, 5.396, 23.966], [5.261, 4.225, 19.403], [7.786, 8.9, 25.495], [2.531, 5.394, 25.496], [1.425, 1.731, 21.814], [10.296, 7.398, 19.555], [5.965, 1.947, 21.81], [7.493, 0.419, 16.492], [1.096, 8.895, 23.963], [4.928, 7.151, 23.488], [3.302, 3.957, 17.086], [6.275, 8.864, 21.795], [5.26, 3.51, 14.731], [5.225, 10.558, 21.345], [2.813, 1.437, 17.543], [8.528, 1.167, 19.921], [1.096, 1.895, 23.962], [7.787, 1.898, 25.494], [8.552, 9.453, 17.632], [6.454, 6.921, 19.967], [10.365, 9.211, 18.66], [0.664, 3.439, 21.161], [2.532, 8.897, 25.494], [10.715, 0.742, 19.482], [7.455, 7.149, 23.684], [2.209, 10.647, 23.677], [8.525, 3.604, 16.953], [3.139, 3.909, 20.85], [1.325, 3.39, 19.206], [10.225, 5.402, 25.44], [4.993, 3.692, 21.385], [10.226, 8.898, 25.435], [8.932, 7.147, 25.067], [4.926, 3.654, 23.489], [10.179, 7.15, 23.478], [7.784, 5.399, 25.497], [3.677, 3.645, 25.073], [8.933, 10.648, 25.064], [6.344, 1.898, 23.972], [10.182, 10.65, 23.478], [3.679, 10.645, 25.07], [5.431, 1.645, 16.938], [3.268, 4.766, 18.968], [3.733, 0.791, 20.151], [1.176, 7.206, 20.87], [3.678, 7.145, 25.073], [6.344, 8.9, 23.972], [2.11, 10.373, 21.101], [3.205, 6.679, 20.319], [5.698, 5.465, 21.868], [7.061, 8.811, 19.121], [1.72, 6.505, 15.142], [1.915, 6.165, 18.095], [3.123, 1.53, 15.005], [4.132, 2.662, 16.035], [7.907, 4.403, 18.689], [3.462, 9.331, 17.099], [6.583, 0.373, 19.798], [6.185, 9.735, 17.439], [4.384, 6.136, 14.203], [9.054, 7.614, 14.151], [1.364, 9.268, 14.492], [6.029, 5.719, 14.848], [7.415, 5.531, 13.52], [6.6, 7.35, 15.34], [10.491, 2.832, 16.895], [8.41, 7.908, 16.176], [6.693, 4.876, 16.544], [1.864, 9.016, 19.454], [4.569, 10.702, 18.246], [0.955, 8.9, 21.856], [4.42, 8.978, 13.707], [2.315, 10.414, 15.951], [8.817, 9.831, 15.273], [9.625, 5.276, 16.349], [2.988, 7.556, 13.795], [0.729, 6.241, 16.612], [3.441, 7.867, 18.458], [7.805, 2.313, 15.542], [2.102, 7.514, 12.078], [10.47, 7.912, 16.856], [6.491, 5.638, 18.483], [7.509, 7.168, 17.827], [1.01, 1.818, 18.02], [8.311, 1.7, 18.016], [6.58, 2.111, 13.96], [10.108, 9.447, 13.904]]}, "run_times": ["melt and quench of 2 cells with the learned potential PET-MAD, 64 runs (180 atoms): 2,268 to 5,567 s each on 4 vCPUs (AMD EPYC, Intel Xeon).", "r²SCAN relaxation, 128 runs (180 atoms): 93 to 1,139 s each on 16 vCPUs (AMD EPYC, Intel Xeon).", "HSE06 single point, 4 runs (180 atoms): 490 to 1,133 s each on 16 vCPUs (AMD EPYC, Intel Xeon)."]}